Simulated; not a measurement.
{"formula": "AgInS2", "space_group": "I-42d", "property": "an insulator's optical gap, which is its quasiparticle gap less the exciton's binding", "method": {"name": "G₀W₀ with the Wannier–Mott model, starting from the crystal as relaxed in r²SCAN", "program": "dft", "as_run": ["Optical gap by G₀W₀, with the Wannier–Mott model in place of the Bethe–Salpeter equation, in the DFT code, from r²SCAN's states on its structure from r²SCAN. Spin–orbit coupling, phonons and the ions' screening are left out."], "by_quantity": ["optical gap: G₀W₀ and the Wannier–Mott model, for the lowest exciton, which may be dark or indirect; with the binding by the Wannier–Mott model"], "in_general": "The lowest singlet exciton's binding energy is taken off G₀W₀'s gap from r²SCAN. Spin–orbit coupling, phonons and the ions' screening are left out. The result missed 45 measured optical gaps above 3 eV by 0.4 eV on average, against HSE06's 0.8. It averaged 0.3 eV too low above 5 eV. Those tests extrapolated the basis, where this calculation takes the DFT code's correction for it, and their errors needn't hold where compact d or f levels form a band edge. The DFT code calculates the quasiparticle levels and solves the equation. Our own scripts extrapolate both in k-points, apply the DFT code's correction for the incomplete basis, subtract the binding from the gap, and use the Wannier–Mott formula for an exciton that is too wide.", "caveats": ["No parameter was fitted to measurement, but r²SCAN is G₀W₀'s usual start here because it came nearest to measured gaps in tests, which may have included this crystal."]}, "notes": ["Optical gap by G₀W₀, with the Wannier–Mott model in place of the Bethe–Salpeter equation, in the DFT code, from r²SCAN's states on its structure from r²SCAN. Spin–orbit coupling, phonons and the ions' screening are left out."], "caution": "Some of these results are doubtful; see the notes after them.", "values": {"optical_gap_by_G₀W₀_and_the_Wannier–Mott_model_in_eV": "1.68 (with the binding by the Wannier–Mott model)", "energy_of_the_lowest_direct_exciton_by_G₀W₀_and_the_Wannier–Mott_model_in_eV": 1.68, "excess_of_the_least_direct_gap_over_the_band_gap_by_G₀W₀_before_the_exciton_in_eV": 0, "binding_energy_of_the_exciton_that_the_optical_gap_counts_in_eV": "0.03 (by the Wannier–Mott model)", "band_gap_by_G₀W₀_before_the_exciton_in_eV": 1.71, "is_found_to_have_a_dark_or_weak_lowest_exciton_with_no_bright_line_within_0.4_eV_(counted_as_no_if_its_brightness_isn't_calculated)": false}, "structure": {"cell": {"a": 5.897, "c": 11.328}, "sites": [["Ag", "4a", 0, 0, 0], ["In", "4b", 0, 0, 0.5], ["S", "8d", 0.2618, 0.25, 0.125]], "relaxed_in": "r²SCAN", "starting_structure": "a measured one from the Crystallography Open Database"}, "notes_on_the_results": {"notes": ["Band gap by G₀W₀: 1.71 eV, direct, at Γ.", "The bands' curvature at r²SCAN's least direct gap suggests an exciton with a radius of 37 Å, too wide for the equation's k-meshes, so the equation wasn't tried. The Wannier–Mott model stands in, with r²SCAN's masses and an electronic permittivity of 6.64 by perturbation theory. It gives a binding energy of 0.03 eV. The exciton's brightness isn't calculated.", "Optical gap: 1.68 eV, with a numerical error of about 0.26 eV. That error's share from the basis isn't measured for this crystal, but is taken as 40% of G₀W₀'s correction for it, and at least 0.25 eV.", "The compact d levels of Ag converge very slowly with the basis in GW, so where they form a band edge, the gap rests on the DFT code's correction for that basis, and may be off by a few tenths of an eV. Spin–orbit coupling changes r²SCAN's gap by under 0.02 eV, which isn't included."], "on_the_method": {"caveats": ["The bands' curvature at r²SCAN's least direct gap suggests an exciton with a radius of 37 Å, too wide for the equation's k-meshes, so the equation wasn't tried. The Wannier–Mott model stands in, with r²SCAN's masses and an electronic permittivity of 6.64 by perturbation theory. It gives a binding energy of 0.03 eV.", "The compact d levels of Ag converge very slowly with the basis in GW, so where they form a band edge, the gap rests on the DFT code's correction for that basis, and may be off by a few tenths of an eV."], "uncertainty_of_the_calculation": {"optical gap": "0.26 eV"}}}, "run_times": {"this_calculation": ["G₀W₀@r²SCAN quasiparticle energies with their ground state (8 atoms, 32 k-points, 491 bands, 100 eV screening cutoff): 66 s on 4 vCPUs (Intel Xeon).", "G₀W₀@r²SCAN quasiparticle energies with their ground state (8 atoms, 4×4×4 k-mesh, 491 bands, 100 eV screening cutoff): 15 s on 16 vCPUs (AMD EPYC).", "G₀W₀@r²SCAN quasiparticle energies without the basis correction, with their ground state (8 atoms, 4×4×4 k-mesh, 491 bands, 100 eV screening cutoff): 96 s on 4 vCPUs (Intel Xeon).", "G₀W₀@r²SCAN quasiparticle energies with the basis correction, with their ground state (8 atoms, 4×4×4 k-mesh, 294 bands, 100 eV screening cutoff): 69 s on 4 vCPUs (Intel Xeon).", "r²SCAN single point with band energies, 2 runs (8 atoms): 13 s (147 k-points, bands at 10 k-points) and 37 s (200 k-points, bands at 53 k-points) on 4 vCPUs (Intel Xeon).", "r²SCAN DFPT permittivity and Born charges with their ground state (8 atoms, 245 k-points, 960-point k-mesh for the field's response in a reduced basis, 3,120-point k-mesh for the sum of the electric susceptibility): 6.3 min on 16 vCPUs (AMD EPYC).", "r²SCAN+SOC single point with band energies (8 atoms, 75 k-points, with a search for the band edges over many further k-points): 31 s on 16 vCPUs (Intel Xeon).", "Together these used 2.2 vCPU-hours."]}}